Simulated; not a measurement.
{"formula": "C15H9F5N2O", "space_group": "P-1", "property": "effective masses", "method": {"name": "r²SCAN+rVV10 without spin–orbit coupling or phonons, as the bare bands' conductivity masses, averaged over each edge's carriers at 300 K", "program": "The DFT code and BoltzTraP2 26.3.1"}, "notes": ["A carrier's mass is the harmonic mean over directions.", "The distance to the next band is the least at one k-point, among the states within 0.1 eV of the edge.", "Coordinates of k are in the reciprocal axes of the conventional cell.", "The remaining notes are on the crystal's structure and ground state.", "In a crystal of molecules, the gap in r²SCAN+rVV10 was typically 35 to 45% narrower than by G₀W₀ in our tests."], "caution": "Some of these results are doubtful; see the notes after them.", "structure": {"cell": {"a": 6.752, "b": 8.872, "c": 10.58, "alpha": 99.31, "beta": 90.76, "gamma": 97.96}, "sites": [["C", "2i", 0.0104, 0.302, 0.4675], ["C", "2i", 0.0373, 0.5651, 0.1978], ["C", "2i", 0.0649, 0.7334, 0.9292], ["C", "2i", 0.0815, 0.9776, 0.6989], ["C", "2i", 0.1008, 0.0577, 0.369], ["C", "2i", 0.1191, 0.3127, 0.1345], ["C", "2i", 0.1478, 0.479, 0.865], ["C", "2i", 0.1504, 0.1976, 0.4525], ["C", "2i", 0.1704, 0.7306, 0.5993], ["C", "2i", 0.1761, 0.4621, 0.2023], ["C", "2i", 0.2008, 0.6294, 0.9278], ["C", "2i", 0.2174, 0.8712, 0.6834], ["C", "2i", 0.3387, 0.2313, 0.5239], ["C", "2i", 0.3667, 0.4981, 0.2727], ["C", "2i", 0.4614, 0.0393, 0.8236], ["H", "2i", 0.0477, 0.4084, 0.5345], ["H", "2i", 0.1173, 0.0868, 0.7622], ["H", "2i", 0.2056, 0.9746, 0.3582], ["H", "2i", 0.2779, 0.6496, 0.5881], ["H", "2i", 0.3602, 0.0617, 0.902], ["H", "2i", 0.3912, 0.9681, 0.1379], ["H", "2i", 0.4398, 0.1441, 0.5125], ["H", "2i", 0.4582, 0.4052, 0.2686], ["H", "2i", 0.4717, 0.1322, 0.7664], ["O", "2i", 0.3977, 0.8928, 0.7455], ["N", "2i", 0.3907, 0.3613, 0.5996], ["N", "2i", 0.4255, 0.6318, 0.3401], ["F", "2i", 0.0814, 0.7128, 0.2504], ["F", "2i", 0.111, 0.8766, 0.9931], ["F", "2i", 0.2455, 0.2092, 0.1288], ["F", "2i", 0.2709, 0.3752, 0.8716], ["F", "2i", 0.3767, 0.6715, 0.9902]], "relaxed_in": "r²SCAN+rVV10", "starting_structure": "a measured one from the Crystallography Open Database"}, "values": {"electron_mass_mₑ": 3.8, "electron_masses_by_direction_mₑ": {"at 16° from [101]": 1.5, "at 13° from [11−1]": 10, "at 16° from [1−1−1]": 36}, "electron_density_of_states_mass_mₑ": 7.1, "effective_density_of_conduction_states_at_300_K_per_cm3": 4.7e+20, "conduction_bottom_at": "near k = (0.44, 0.33, −0.56)", "distance_to_the_next_conduction_band_eV": 0.05, "hole_mass_mₑ": 9.4, "hole_masses_by_direction_mₑ": {"at 24° from the normal to the bc plane": 4.4, "at 14° from [10−1]": 15, "at 14° from the normal to the ac plane": 38}, "hole_density_of_states_mass_mₑ": 8.7, "effective_density_of_valence_states_at_300_K_per_cm3": 6.5e+20, "valence_top_at": "zone-boundary point k = (0, 0.5, −0.5)", "distance_to_the_next_valence_band_eV": 0.04}, "ground_state": {"method": "r²SCAN+rVV10", "program": "dft", "energy_above_hull_meV_per_atom": 407, "magnetic_order": "none"}, "notes_on_the_results": {"notes": ["HSE06 puts the valence top at zone-boundary point k = (0, 0, 0.5), so the holes' masses may differ from these.", "The remaining notes are on the crystal's structure and ground state.", "Its volume ends 7% smaller than in the measured structure from which it began. The calculation leaves out thermal and zero-point expansion."], "on_the_method": {"known_error": "We have no test on crystals of molecules or on bands as narrow as its electrons' and holes', whose masses depend strongly on the functional, and whose real carriers often hop as small polarons."}}, "run_times": {"this_property": ["r²SCAN+rVV10 single point with band energies, 6 runs (64 atoms, 18 k-points): from 18 s (bands at 46 k-points) to 59 s (bands at 320 k-points) on 16 vCPUs, summing to 4.4 min.", "BoltzTraP2, band interpolation and Boltzmann transport (64 atoms, 6 bands, 564 irreducible k-points): 6 s on 4 vCPUs (AMD EPYC).", "Together these used 70 vCPU-minutes."]}}